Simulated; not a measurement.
{"formula": "PbFeO(BO3)", "space_group": "Pnma", "property": "lattice thermal conductivity", "of": {"temperature_K": 300}, "method": {"name": "the phonons' Boltzmann equation with three-phonon, four-phonon and isotope scattering but none by spins, and wave-like tunnelling between branches, on forces from r²SCAN+U", "program": "The DFT code, phono3py 4.13 and FourPhonon 1.3, with our own scripts for the force constants", "known_error": "In our test of r²SCAN near 300 K on 44 crystals that are bonded in three dimensions, it lay typically 13% above single crystals' measured values and 50% above polycrystals', and one in ten was off by a factor of 2. None of those was a metal or a magnet, or held hydrogen."}, "notes": ["The conductivity is a mean over directions, for the perfect lattice as it is at 0 K, whether or not that survives to this temperature.", "The force constants were fitted to the forces in 50 randomly displaced supercells, with Born charges found by perturbation theory with PBEsol+U, on the crystal as relaxed in that, with a U of 3.5 eV on Fe.", "The forces are those of the antiferromagnetic state that was calculated, at 0 K. Heat that the spins carry is left out, and so is their scattering of phonons. That scattering would lower the lattice's part, above all where the spins are disordered. In our test at 300 K, MnF₂, MnO and MnTe, and NiO and Fe₂O₃ with a U, came out at 0.7 to 1.4 times their measured conductivities, but Cr₂O₃ at 3.4 times.", "The strongest bonds set the cubic forces' share, which says little of a loosely held atom.", "The carriers' medians are weighted by the heat that each mode carries, and that of the free path needn't be the product of the other two. These medians follow whichever modes still carry the heat, so more scattering can raise them.", "Branches are counted from the lowest at each wavevector.", "The phonons' mesh has 175 wavevectors, and a listed mode's share of the heat is that of all its equivalent wavevectors together. The modes nearest Γ also stand for the longer waves that the mesh misses, so their shares, and those of the lowest frequencies, depend on the mesh.", "Tunnelling between branches is in the conductivity, and is left out of the shares of the heat and of the medians.", "The heat capacity and the diffusivity too are the vibrations' alone.", "Wavevectors q are in the reciprocal axes of the conventional cell.", "The vibrations are calculated without spin–orbit coupling, which can shift them with such heavy atoms.", "The remaining notes are on the crystal's structure and ground state.", "In our tests on oxides, the gap in r²SCAN with a U missed measured ones by 0.5 eV on average, and was about as often too wide as too narrow.", "r²SCAN+U can choose the wrong magnetic order, or give one to a crystal that really has none."], "structure": {"cell": {"a": 7.125, "b": 6.01, "c": 8.301}, "sites": [["Pb", "4c", 0.0704, 0.25, 0.3584], ["Fe", "4a", 0, 0, 0], ["B", "4c", 0.2801, 0.25, 0.7677], ["O", "4c", 0.1802, 0.25, 0.9098], ["O", "4c", 0.3981, 0.25, 0.382], ["O", "8d", 0.168, 0.5513, 0.1969]], "relaxed_in": "r²SCAN+U (U = 2.5 eV on Fe)", "starting_structure": "a measured one from the Crystallography Open Database"}, "values": {"conductivity_W_per_m_K": 3.0, "conductivity_by_axis_W_per_m_K": {"a": 2.1, "b": 4.0, "c": 2.8}, "isotopically_pure_conductivity_W_per_m_K": 3.0, "conductivity_in_100_nm_grains_W_per_m_K": 2.2, "conductivity_by_axis_within_one_100_nm_grain_W_per_m_K": {"a": 1.6, "b": 3.0, "c": 2.0}, "frequency_below_which_heat_is_carried_in_100_nm_grains_cm-1": {"50%": 48, "90%": 243}, "percent_of_heat_by_the_lowest_three_branches_in_100_nm_grains": 57, "lattice_thermal_diffusivity_mm2_per_s": 1.3, "isochoric_heat_capacity_MJ_per_m3_K": 2.28, "heat_carriers": {"median_free_path_nm": 37, "median_speed_km_per_s": 2.1, "median_lifetime_ps": 16, "percent_of_heat_capacity_that_carries_half_the_heat": 0.78}, "frequency_below_which_heat_is_carried_cm-1": {"50%": 38, "90%": 198}, "percent_of_heat_by_frequency_cm-1": {"0 to 50": 63, "50 to 100": 20, "100 to 150": 4, "150 to 200": 3, "200 to 250": 3, "250 to 300": 2, "over 300": 5}, "percent_of_heat_by_branch": {"1": 33, "2": 22, "3": 15, "4": 2, "5": 2, "6": 1, "7 to 84": 26}, "modes_that_carry_the_most_heat": [{"branch": 1, "at": "q = (1/5, 1/7, 1/5)", "equivalent_wavevectors": 8, "frequency_cm-1": 27, "speed_km_per_s": 2.5, "lifetime_ps": 24, "percent_of_heat": 4.2}, {"branch": 1, "at": "q = (0, 1/7, 1/5)", "equivalent_wavevectors": 4, "frequency_cm-1": 27, "speed_km_per_s": 2.1, "lifetime_ps": 58, "percent_of_heat": 3.9}, {"branch": 1, "at": "q = (0, 1/7, 0)", "equivalent_wavevectors": 2, "frequency_cm-1": 21, "speed_km_per_s": 2.5, "lifetime_ps": 72, "percent_of_heat": 3.7}, {"branch": 3, "at": "q = (0, 0, 1/5)", "equivalent_wavevectors": 2, "frequency_cm-1": 33, "speed_km_per_s": 3.7, "lifetime_ps": 28, "percent_of_heat": 3.3}, {"branch": 1, "at": "q = (1/5, 0, 0)", "equivalent_wavevectors": 2, "frequency_cm-1": 25, "speed_km_per_s": 2.3, "lifetime_ps": 52, "percent_of_heat": 3.0}, {"branch": 2, "at": "q = (0, 1/7, 0)", "equivalent_wavevectors": 2, "frequency_cm-1": 27, "speed_km_per_s": 3.3, "lifetime_ps": 30, "percent_of_heat": 2.8}, {"branch": 2, "at": "q = (0, 0, 1/5)", "equivalent_wavevectors": 2, "frequency_cm-1": 25, "speed_km_per_s": 2.8, "lifetime_ps": 40, "percent_of_heat": 2.7}, {"branch": 3, "at": "q = (0, 1/7, 0)", "equivalent_wavevectors": 2, "frequency_cm-1": 38, "speed_km_per_s": 3.3, "lifetime_ps": 28, "percent_of_heat": 2.6}], "heat_capacity_weighted_anharmonic_linewidth_percent_of_frequency": 2.7, "cubic_forces_at_classical_thermal_displacements_percent_of_harmonic": 14, "four_phonon_percent_of_heat_carrying_phonons_scattering": 8, "tunnelling_percent_of_conductivity": 11}, "ground_state": {"method": "r²SCAN+U", "program": "dft", "energy_above_hull_meV_per_atom": 0, "magnetic_order": "antiferromagnetic"}, "notes_on_the_results": {"notes": ["The conductivity would be 8% higher without four-phonon scattering, and 1% lower in the relaxation-time approximation.", "Our own correction for the longest sound waves, which phono3py's mesh samples poorly, gives 16% of the conductivity.", "The grains' walls are taken to scatter every phonon. The conductivity in grains includes 0.32 W/(m K) of tunnelling, which was calculated again with the walls' scattering added to the modes' widths. The values by axis within one grain include tunnelling.", "Tunnelling isn't calculated again for the mean values without four-phonon scattering and with one isotope of each element, but is held at 0.33 W/(m K).", "By the fitted force constants, the lowest optical mode at Γ is 53 cm⁻¹, moving the atoms mostly along b, with 94% of its kinetic energy on Pb; and the lowest mode of the waves that double the cell, at q = (1/2, 0, 1/2), is 34 cm⁻¹, with 64% of its kinetic energy on Pb, 19% on Fe and 16% on O. Under 40 cm⁻¹ the fit can be off by tens of cm⁻¹, and can hide a weak instability. A mode can be low because its atoms are heavy, so these shares needn't show which atom is held most loosely.", "A separate calculation of its harmonic spectrum, by frozen waves, found no imaginary mode at its own wavevectors."]}, "run_times": {"this_property": ["Drawing of randomly displaced supercells: 2 s on 4 vCPUs (Intel Xeon).", "r²SCAN+U single point, 54 runs (spin-polarised): from 17 s (84 atoms, 4 k-points) to 92 s (140 atoms, 2×2×2 k-mesh) on 16 vCPUs (AMD EPYC), summing to 32 min.", "PBEsol+U single point (28 atoms, 36 k-points, spin-polarised): 16 s on 4 vCPUs (AMD EPYC).", "PBEsol+U single point (28 atoms, 120 k-points, spin-polarised): 17 s on 16 vCPUs (AMD EPYC).", "PBEsol+U relaxation (28 atoms, 36 k-points, spin-polarised, 8 steps): 20 s on 16 vCPUs (AMD EPYC).", "PBEsol+U single point with band energies, 3 runs (28 atoms, 120 k-points, spin-polarised): from 25 s (bands at 10 k-points) to 35 s (bands at 74 k-points) on 16 vCPUs (AMD EPYC), summing to 94 s.", "PBEsol+U DFPT permittivity and Born charges with their ground state (28 atoms, 48 k-points, further k-points of its own for the field's response, spin-polarised): 2.5 min on 16 vCPUs (AMD EPYC).", "phono3py and FourPhonon, phonon Boltzmann transport with three-phonon scattering and randomly sampled four-phonon processes, after a fit of force constants to given forces (28 atoms, 175 three-phonon q-points): 4.8 min on 16 vCPUs (AMD EPYC).", "Together these used 11 vCPU-hours."]}}